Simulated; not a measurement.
{"formula": "Ir3Ga2S2", "space_group": "R-3m", "property": "Mössbauer parameters", "of": {"nucleus": "193Ir"}, "method": {"name": "r²SCAN", "program": "dft", "known_error": "These runs use's own PAW data, which differ from the ground state's."}, "notes": ["Spin–orbit coupling is left out, which can move the gradients at and beside Ir. In our tests it moved some heavy elements' by next to nothing, and Bi's in Bi₂Se₃ by over half.", "Where the asymmetry is near 1, the signs and Vzz's axis say little."], "structure": {"cell": {"a": 5.551, "c": 12.699}, "sites": [["Ir", "9d", 0.5, 0, 0.5], ["Ga", "3a", 0, 0, 0], ["Ga", "3b", 0, 0, 0.5], ["S", "6c", 0, 0, 0.2951]], "relaxed_in": "r²SCAN", "starting_structure": "a guess, made by putting other elements into a known structure and scaling its cell"}, "values": {"sites": {"Ir": {"isomer_shift_mm_per_s": -0.92, "quadrupole_splitting_mm_per_s": 0.55, "Vzz_1e21_V_per_m2": 3.16, "asymmetry": 0.92, "Vzz_axis": "at right angles to c"}}}, "ground_state": {"method": "r²SCAN", "program": "dft", "energy_above_hull_meV_per_atom": 150, "magnetic_order": "none"}, "notes_on_the_results": {"notes": ["The parameters are for atoms at rest. Velocities are for the γ ray of 73 keV. The splitting has the sign of eQVzz, for the ground level's tabulated quadrupole moment Q of +751 mb (Stone, IAEA, INDC(NDS)-0833, 2021).", "By Löwdin's projections in the DFT code, Ir's d orbitals hold 8.02 electrons, and dxy + dx²−y² − (dxz + dyz)/2 − dz² is −0.22, with z along the axis of Vzz. These counts move charge from anions to cations, so they compare only between sites with like neighbours, and to about 0.03 electron. A positive imbalance makes Vzz more positive, but uneven p orbitals, which aren't counted, often outweigh it.", "The isomer shift is against Ir metal, from the density at the nucleus by a straight line that is fitted to the measured shifts of 7 sites. So few sites make the known error itself unsure, and five of them are complex ions, which we calculated in salts of our own choice."]}, "run_times": {"this_property": ["r²SCAN single point with electric field gradients (7 atoms, 16×16×16 k-mesh): 83 s on 4 vCPUs (Intel Xeon).", "r²SCAN single point with electric field gradients on a coarser k-mesh as a check (7 atoms, 12×12×12 k-mesh): 13 s on 4 vCPUs (Intel Xeon).", "r²SCAN single point (7 atoms, 900 k-points): 28 s on 4 vCPUs (Intel Xeon).", "Together these used 8.3 vCPU-minutes."]}}